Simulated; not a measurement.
{"title": "F₂ breaking the Si–Si dimer bond of (*Si)₂(*SiH)SiH, on Si(100)-(2×1), with one H on each dimer atom (strained by +2%)", "sort": "cleavage of a dimer bond", "process": "chemical etching, by neutral molecules or atoms in a vacuum, with no ions, light or solvent", "equation": "(*Si)₂(*SiH)SiH + F₂(g) → (*Si)₂SiHF + *SiHF", "notation": "A star marks an atom that is bound to the rest of the solid, a dot a dangling bond, and (g) one molecule or atom in the gas.", "surface": "Si(100)-(2×1), with one H on each dimer atom. The slab was stretched by 2% along both directions of its plane, and its held atoms kept their heights.", "molecules": ["F₂, fluorine"], "series": [{"series": "A molecule breaks one of a surface atom's bonds (the proton's relay: none; the surface: Si(100)-(2×1), with one H on each dimer atom; the site: 1; the bond: to *SiH (a dimer bond); the atom's end groups: H; the atom's bonds to the solid: 3; the strain, in %: 2)", "what_changes": "the etchant", "here": "F₂"}, {"series": "A molecule breaks one of a surface atom's bonds (the etchant: F₂; the proton's relay: none; the surface: Si(100)-(2×1), with one H on each dimer atom; the site: 1; the atom's end groups: H; the atom's bonds to the solid: 3; the strain, in %: 2; the kind of bond: one to the solid)", "what_changes": "the bond", "here": "to *SiH (a dimer bond)"}, {"series": "A molecule breaks one of a surface atom's bonds (the etchant: F₂; the proton's relay: none; the surface: Si(100)-(2×1), with one H on each dimer atom; the site: 1; the bond: to *SiH (a dimer bond); the atom's end groups: H; the atom's bonds to the solid: 3)", "what_changes": "the strain, in %", "here": "2"}], "method": {"slab": "The slab was cut from the bulk crystal, with 7 atomic layers and an H-capped back. The lowest 2 layers and their H are held. For this record DFT relaxed all but the 32 held atoms of the slab's 80 (Si₅₆H₂₄), in a periodic cell of 11.09 by 11.09 Å at 90° (1.23 nm²) that is 25 Å high. The cell's sides and the held atoms' places were set beforehand, with our DFT code, another plane-wave PAW code.", "dft": "Plane-wave PAW DFT in VASP 6.6.1, with a cutoff of 500 eV, a 2×2 mesh of k-points shifted from Γ by 0.5 and 0.5 of a step, Gaussian smearing of 0.01 eV and a dipole correction. Each gas is one molecule in a box, at the same cutoff. The PAW datasets are VASP's F_GW_new, H_GW and Si, whose projectors are applied in real space on slabs. Structures were converged on r²SCAN+rVV10's own forces, to 0.03 eV/Å unless a doubt says otherwise, by our optimiser, in which a learned potential only chooses the next point. Each energy is then a single point from a fresh start, with its total moment held at a whole number. Where a closed shell on a slab had orbitals that polarise easily, or a narrow gap, a start with opposed moments was tried too, and a triplet if that won, if the gap was narrow or, in r²SCAN+rVV10, if one atom had filled and empty levels close together. A molecule with a small gap was tried at other total moments. Other methods began from r²SCAN+rVV10's moments, and on a slab kept an open shell's total. The lowest state is given, and that search can miss a lower one. The values in HSE06-D3(BJ), rev-vdW-DF2 and RPBE are such single points on r²SCAN+rVV10's structures, and not those methods' own minima or saddles. RPBE has no dispersion term, so can put a state that dispersion binds, as it does a large adsorbed molecule, far too high. Short launches in RPBE start each run, seed its spins, and print the charges of r²SCAN+rVV10's orbitals, which they then hold still. Their energies and forces, of which VASP can warn, aren't used. HSE06's exact exchange is on VASP's coarser grid (PRECFOCK = Fast), which by an estimate puts about 1% of such cases off by 0.02 to 0.05 eV, or over 10% of a small value.", "search": "Paths were searched with the potential PET-MAD (PET-MAD-S 1.6, learned from r²SCAN without spin), with D3(BJ) added. From 1 choice of reacting atoms it relaxed 80 poses with the bonds half made, tried to climb from 16 of them to saddles, and drove the bonds from 26 other starts, and found 3 paths, repeats included. One of the lowest paths was then tried in DFT. A path, or another reaction altogether, may exist. Beside those counts, a second search from 40 new starts, with another learned potential, offered DFT no further path. Paths that begin after some other reaction were refused. That was so for 2 of the first search's tries, so another reaction may come first. Products with no other broken bond were also sought from every side of the bond. A further try sought open lines along which to lead the etchant to the bond, but none looked promising in PET-MAD, so DFT followed none.", "zero_point_terms": "They are harmonic, from the vibrations of 10 atoms at and around the reacting bonds, with all the others held. DFT's are from central differences of 0.03 Å, which soften the turning of an X–H, so that a free H₂'s or HF's reads up to about 200i cm⁻¹. "}, "known_errors": ["Where 17 saddles from the same search were set against experiments, mostly for small molecules on silicon and metals, r²SCAN+rVV10's energy from the gas was off by 0.38 eV on average (70% of their mean size), and too low in 16. Against seven measured activation energies of eliminations from silanes, halodisilanes and germanes in the gas, r²SCAN+rVV10 with zero-point terms was off by 0.18 eV on average (8%), and missed our mark on the changes between like reactions (0.28 eV off, or about 100% of their mean size). On those molecules ωB97M-V (7%) and CCSD(T) (5%) met our marks. The highest step of one atom's removal didn't predict the measured activation energies of eight whole etches of Si and SiO₂, and missed our mark. Three of those, all by halogens or their atoms, had a stage for which no path to a stable product was found, and the other five were off by 0.8 eV on average (about 80%). These checks, and any counts of repeated searches, are from calculations in our DFT code, another code. The quickest 26 of 28 steps that were searched afresh in both codes had the same sort of outcome, though in one a search found only a part of the path. Their r²SCAN+rVV10 barriers and other energies differed by a mean 0.018 eV (under 2%), and by at most 0.05 eV but for two reaction energies (0.13 and 0.28 eV), whose searches probably found different products. The other 2 weren't compared.", "In a random 44 steps with a whole barrier, a harder search from another seed moved that by a mean 0.04 eV (3%), and lowered no highest saddle by over 0.05 eV, but in two it found only a barrier 0.3 or 0.5 eV (5 or 48%) higher. Of eight with a partial or stray path, it lowered one by 1.05 eV (75% of those barriers' mean). Of 11 with no barrier, it gave a saddle in one. ", "Energies are electronic ones, extrapolated to no smearing, with no zero-point, thermal or entropy terms and no spin–orbit coupling. They hold for this slab and coverage, and the slab's size wasn't varied for this case."], "doubts": ["In this step both of the molecule's halves form new bonds. A step in which one atom is taken and the rest escapes as a radical wasn't searched, and may be easier.", "This is the flat monohydride, whereas a wafer that was last cleaned in HF is rougher and richer in H."], "reacting_bonds": {"mechanism_searched": "The reacting Si atom gains F, and the Si atom from which it parts gains F.", "where_the_product's_search_began": "directly", "bonds_to_form": ["Si49–F81", "Si52–F82"], "bonds_to_break": ["F81–F82", "Si49–Si52"]}, "outcome": "No path for this step was found, so the barrier is unknown. The search ended thus: “A fragment took another site first.” The product is the lowest that a separate search with the potential found, relaxed by DFT. That was the first search's, and a lower one was then found.", "values": [{"quantity": "barrier", "definition": "No path was found.", "eV": null}, {"quantity": "reaction energy", "definition": "The energy of the surface after the step less that of the reactants apart. It's negative where the step releases energy.", "eV": {"r²SCAN+rVV10": -7.92, "HSE06-D3(BJ)": -7.74, "rev-vdW-DF2": -7.52, "RPBE": -7.03}, "agreement": "The slab's 3 methods with dispersion agree on the sign, and span 0.40 eV, or 5% of r²SCAN+rVV10's value. RPBE, without dispersion, has the same sign as r²SCAN+rVV10.", "zero_point_term_to_add_eV": {"r²SCAN+rVV10": 0.09}}, {"quantity": "reaction energy to the lowest product found", "definition": "The same equation's energy, to the lowest product of a separate search over sites and conformers, which a learned potential proposed and DFT relaxed. No path to that product was calculated. This case's series take this value. Its route or site: directly. In it Si49 is bonded to H73, F81, Si48 and Si41; Si52 is bonded to H76, F82, Si43 and Si44; F81 is bonded to Si49; F82 is bonded to Si52.", "eV": {"r²SCAN+rVV10": -8.01, "HSE06-D3(BJ)": -7.82, "rev-vdW-DF2": -7.61, "RPBE": -7.07}, "agreement": "The slab's 3 methods with dispersion agree on the sign, and span 0.40 eV, or 5% of r²SCAN+rVV10's value. RPBE, without dispersion, has the same sign as r²SCAN+rVV10."}], "states": {"about": "All of these are r²SCAN+rVV10's, unless a key names another method. An atom's number is its place in the cell, and a bonded neighbour is any atom within about 1.3 times the sum of the covalent radii, which at a saddle can be a mere contact. Energies count from the surface before the step, with any arriving gas far away. Stiff vibrations are the harmonic ones above 1300 cm⁻¹, of the atoms around the reacting bonds alone. A slab's gap and edges are those of the whole thin slab at its k-points, surface states and underside included, so they aren't the material's own. Those points omit Γ, so they can overstate even the slab's gap, and serve only to compare states. Where a molecule has no bound empty level, its LUMO is a state of its box. The dipole is the whole cell's, and is positive where its positive end is on top. Bader's charges are left out where their basins were doubtful, and on a slab with covalent bonds between like atoms, where their signs can mislead. Hirshfeld's are on another scale, and are usually several times smaller. ", "in_order": [{"state": "the surface before the step", "is": "a minimum", "lengths_Å": {"Si49–Si52": 2.42}, "stiff_vibrations_per_cm": [2151, 2158], "bonded_neighbours_Å": {"Si49": "H73 1.49, Si48 2.38, Si41 2.38, Si52 2.42", "Si52": "H76 1.49, Si44 2.38, Si43 2.38, Si49 2.42"}, "hirshfeld_charges_e": {"Si49": 0.07, "Si52": 0.07}, "gap_eV": {"r²SCAN+rVV10": 1.65, "HSE06-D3(BJ)": 2.08}, "band_edges_from_the_vacuum_eV": {"r²SCAN+rVV10": {"highest_filled": -5.44, "lowest_empty": -3.79}, "HSE06-D3(BJ)": {"highest_filled": -5.67, "lowest_empty": -3.59}}, "dipole_e_Å": 0.04}, {"state": "the arriving gas", "is": "a molecule of F₂", "lengths_Å": {"F81–F82": 1.4}, "bonded_neighbours_Å": {"F81": "F82 1.40", "F82": "F81 1.40"}, "hirshfeld_charges_e": {"F81": 0.0, "F82": 0.0}, "homo_lumo_gap_eV": {"r²SCAN+rVV10": 4.66, "HSE06-D3(BJ)": 7.13}}, {"state": "the surface after the step", "is": "a minimum", "energy_eV": -7.92, "lengths_Å": {"Si49–F81": 1.6, "Si52–F82": 1.6, "F81–F82": 2.68, "Si49–Si52": 4.38}, "stiff_vibrations_per_cm": [2143, 2144], "bonded_neighbours_Å": {"Si49": "H73 1.49, F81 1.60, Si48 2.37, Si41 2.37", "Si52": "H76 1.49, F82 1.60, Si43 2.37, Si44 2.37", "F81": "Si49 1.60", "F82": "Si52 1.60"}, "hirshfeld_charges_e": {"Si49": 0.24, "Si52": 0.24, "F81": -0.19, "F82": -0.19}, "gap_eV": {"r²SCAN+rVV10": 1.65, "HSE06-D3(BJ)": 2.09}, "band_edges_from_the_vacuum_eV": {"r²SCAN+rVV10": {"highest_filled": -5.73, "lowest_empty": -4.07}, "HSE06-D3(BJ)": {"highest_filled": -6.0, "lowest_empty": -3.9}}, "dipole_e_Å": -0.17}]}, "structures": {"about": "Positions in Å of the reacting groups and the atoms that hold them, with the vacuum along +z. The minima and saddles are r²SCAN+rVV10's. The slab is periodic in its plane, so two bonded atoms may be printed a cell apart.", "the surface before the step": "Si41 4.24 6.84 13.64; Si43 4.07 1.47 13.64; Si44 6.84 4.25 13.64; Si48 1.47 4.07 13.64; Si49 3.30 5.01 14.82; Si52 5.01 3.30 14.82; H73 2.95 5.37 16.23; H76 5.37 2.95 16.23", "the surface after the step": "Si41 4.22 6.89 13.64; Si43 4.10 1.42 13.64; Si44 6.89 4.22 13.65; Si48 1.42 4.10 13.65; Si49 2.60 5.71 14.91; Si52 5.70 2.61 14.92; H73 1.58 6.73 15.30; H76 6.71 1.60 15.35; F81 3.19 5.13 16.29; F82 5.09 3.23 16.27"}, "run_times": ["r²SCAN+rVV10 relaxation in VASP, with the learned potential PET-MAD choosing the steps (80 atoms): 465 s on 16 vCPUs (AMD EPYC).", "r²SCAN+rVV10 single point in VASP, after a rough start in RPBE, 7 runs (80 to 82 atoms): 220 to 9,381 s each on 32 vCPUs (AMD EPYC, Intel Xeon).", "search for the step's paths with the learned potential PET-MAD and D3(BJ), 2 runs (82 atoms): 836 to 3,762 s each on 16 vCPUs (AMD EPYC).", "starts for a second search with the learned potential PET-MAD and D3(BJ), 2 runs (82 atoms): 234 to 241 s each on 8 vCPUs (AMD EPYC).", "searches for saddles and their ends with a learned potential, and not DFT, 2 runs (82 atoms): 44 to 230 s each on one shared H100.", "r²SCAN+rVV10 relaxation in VASP, with the learned potential PET-MAD choosing the steps, 4 runs (80 to 82 atoms): 173 to 381 s each on 32 vCPUs (AMD EPYC).", "r²SCAN+rVV10 relaxation of a molecule in VASP, with the learned potential PET-MAD choosing the steps (2 atoms): 123 s on 8 vCPUs (AMD EPYC).", "r²SCAN+rVV10 single point of a molecule in VASP, after a rough start in RPBE (2 atoms): 95 s on 8 vCPUs (AMD EPYC).", "r²SCAN+rVV10 search for saddles and their ends in VASP, with the learned potential PET-MAD choosing the steps, 2 runs (82 atoms): 6,588 to 25,794 s each on 32 vCPUs (AMD EPYC, Intel Xeon).", "search for the lowest product with the learned potential PET-MAD and D3(BJ) (82 atoms): 184 s on 16 vCPUs (Intel Xeon).", "rev-vdW-DF2 single point of a molecule in VASP, after a rough start in RPBE (2 atoms): 82 s on 8 vCPUs (AMD EPYC).", "RPBE single point of a molecule in VASP, after a rough start in RPBE (2 atoms): 48 s on 8 vCPUs (AMD EPYC).", "HSE06-D3(BJ) single point of a molecule in VASP, after a rough start in RPBE (2 atoms): 30 s on 8 vCPUs (AMD EPYC).", "rev-vdW-DF2 single point in VASP, after a rough start in RPBE, 4 runs (80 to 82 atoms): 204 to 283 s each on 16 vCPUs (AMD EPYC, Intel Xeon).", "RPBE single point in VASP, after a rough start in RPBE, 4 runs (80 to 82 atoms): 126 to 192 s each on 16 vCPUs (AMD EPYC, Intel Xeon).", "HSE06-D3(BJ) single point in VASP, after a rough start in RPBE, 4 runs (80 to 82 atoms): 385 to 718 s each on 32 vCPUs (AMD EPYC).", "r²SCAN+rVV10 force constants by finite differences in VASP, 3 runs (80 to 82 atoms): 3,496 to 6,293 s each on 32 vCPUs (AMD EPYC).", "r²SCAN+rVV10 force constants by finite differences in VASP (2 atoms): 323 s on 8 vCPUs (AMD EPYC).", "search for open lines to the bond with the learned potential PET-MAD and D3(BJ) (82 atoms): 301 s on 16 vCPUs (Intel Xeon).", "search for an intact product with the learned potential PET-MAD and D3(BJ) (82 atoms): 275 s on 16 vCPUs (AMD EPYC)."]}